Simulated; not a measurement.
{"material": "amorphous SiO₂/largely crystalline HfO₂ with an oxide layer of 50% Eu and 50% La", "family": "dipole layers between amorphous silica and largely crystalline hafnia", "design": {"dopant": "La", "codopant": "Eu", "share": 50}, "added_cations_1e14_per_cm2": {"Eu": 3.63, "La": 3.63}, "method": "Learned potentials made this structure. NEP89 quenched the two films, and PET-MAD relaxed them, and then, with every mass set to 25 u, melted the middle of the stack at 5000 K, held it at 3200 K for 4.5 ps, cooled it to 1400 K in 9 ps and then to 100 K, and relaxed it. r²SCAN in VASP at 420 eV (PAW, Γ point, dipole correction) then relaxed it for up to 12 steps, towards 0.12 eV/Å. Atoms tagged 0 stayed where the potentials put them, and those tagged 2 moved as one body. A threshold shift is the vacuum step of a blank, which is the same stack with a layer of HfO₂, less this stack's. The learned potential is poor for open 4f shells, so it melted Y in place of Eu, and only the DFT relaxation tells the two apart. There Eu is trivalent, with its 4f electrons held in the core, so their levels are left out of the gap. Our DFT code has no PAW file of Eu, Gd or Yb with 4f in the core, so VASP calculated these cells. The undoped ones are our DFT code's.", "check_against_measurements": "This method missed its check: for six elements, differences between mean shifts were 0.32 V off, where 0.25 was allowed and predicting no change gives 0.44. That supports a large change's direction, and not its size. The other quantities are unchecked. No measured shift was compared for Eu.", "limits": "There is no silicon channel, gate metal or fixed charge, and the layer was put at the interface by hand. The potentials have no explicit long-range electrostatics. PET-MAD's energies favour large dipoles more than r²SCAN's do, so it probably exaggerates differences between layers. The slab's free faces can set its gap. The melt's height is fixed by an assumed volume for each oxide, which the added thickness mostly repeats.", "note": "This is one small glass. Its step scatters from glass to glass by 0.6 to 1.2 V, depending on the layer, so only the mean of many is a prediction. A state's shares are of its weight inside VASP's PAW spheres, and another division would give other shares.", "zero_of_the_shifts": "The blank only adds HfO₂ to HfO₂, which should shift nothing, yet its vacuum step lies 0.26 ± 0.05 V from that of the stack with no layer, for an unknown cause. So the zero of these shifts is unsure by about that much, and those from the blank were mostly more negative than the measured ones.", "threshold_shift_of_all_cells_V": {"mean": -0.536, "standard_error": 0.068, "cells": 127, "mean_from_the_stack_with_no_layer": -0.275}, "r2SCAN": {"vacuum_step_hafnia_less_silica_eV": -0.69, "slab_gap_eV": 4.352, "highest_filled_state_shares": {"Si": 0.0, "O": 0.94, "Hf": 0.06, "Eu": 0.0, "La": 0.0}, "lowest_empty_state_shares": {"Si": 0.03, "O": 0.16, "Hf": 0.18, "Eu": 0.34, "La": 0.3}, "threshold_shift_V": -1.285, "largest_force_left_eV_per_angstrom": 0.132, "dopants": {"Eu": {"effective_coordination_number": 4.93, "oxygen_bond_angstrom": 2.273, "share_of_its_oxygens_on_Si": 0.55, "share_of_its_oxygens_on_Hf": 0.6}, "La": {"effective_coordination_number": 6.92, "oxygen_bond_angstrom": 2.515, "share_of_its_oxygens_on_Si": 0.52, "share_of_its_oxygens_on_Hf": 0.59}}, "Si_O_Si_bridges": 39, "oxygens_on_one_Si": 18, "O_O_bonds": 0}, "structure_from_the_learned_potentials": {"cell_angstrom": [10.5, 10.5, 30.0], "elements": "Si Si O O O Si O Si Si O O Si O O Si O O O O O O Si O O Si Si Si Si O O O Si O O O O Si O Si O O O O O Si O O O Si O O Si O Si O O Si O O O Si O Si O O O O O Si O Si O O O O Hf O Hf O Hf O O Hf O Hf Hf O O Hf O O O Hf O Hf O Hf O O O Hf O Hf O Hf Hf O Hf O O O O O O O O O O O O Hf O O O O Hf Hf O O Hf O O O Hf Hf Hf O Hf O O Hf O O O O Eu La O O Eu La O O La O Eu La O Eu O O O O O", "tags": "01101100010001111011011010111101100111011111110010010011101000001100010021211111222212222112121221111122111221211121212122121212122221222111221111111111111111111111", "positions_angstrom": [[5.265, 9.789, 6.481], [7.667, 5.679, 9.572], [0.893, 9.428, 18.903], [4.364, 3.748, 6.886], [8.608, 4.882, 10.627], [6.828, 10.234, 16.567], [2.082, 4.79, 7.536], [4.171, 7.804, 8.494], [0.012, 1.104, 7.208], [0.975, 7.729, 13.981], [4.382, 6.175, 8.214], [0.307, 8.926, 6.216], [2.952, 1.602, 7.691], [8.505, 1.825, 12.93], [9.038, 9.36, 11.269], [3.894, 5.673, 15.795], [8.316, 4.1, 14.432], [5.263, 8.869, 7.858], [9.682, 2.522, 10.695], [10.434, 9.258, 12.162], [6.665, 4.502, 9.007], [3.333, 7.967, 11.584], [1.8, 2.934, 9.43], [0.81, 10.486, 6.32], [0.279, 9.662, 17.434], [8.231, 9.89, 6.453], [0.461, 7.679, 12.433], [7.998, 7.035, 12.104], [2.908, 3.662, 13.026], [9.885, 0.463, 17.792], [0.596, 0.721, 8.706], [7.98, 5.606, 14.864], [7.332, 9.941, 18.104], [3.448, 6.298, 5.845], [4.139, 8.991, 5.555], [7.876, 8.665, 12.184], [2.942, 0.626, 11.824], [7.009, 2.49, 10.833], [2.056, 1.378, 9.024], [1.762, 7.443, 11.492], [9.343, 8.383, 10.006], [8.51, 0.273, 10.78], [7.118, 6.705, 10.747], [9.632, 6.773, 12.212], [10.02, 4.115, 10.553], [1.762, 1.064, 12.858], [1.498, 8.148, 5.425], [10.365, 4.466, 9.013], [8.39, 1.789, 11.334], [6.758, 9.815, 5.795], [2.825, 8.132, 7.636], [5.972, 3.334, 9.915], [8.307, 6.558, 8.306], [2.994, 7.885, 6.028], [3.948, 8.049, 10.075], [2.702, 0.57, 10.232], [4.262, 3.23, 12.249], [8.932, 0.849, 6.845], [0.468, 4.466, 11.768], [9.318, 9.075, 5.527], [3.603, 5.219, 7.106], [0.397, 2.699, 7.098], [4.455, 2.186, 7.493], [5.073, 0.924, 6.656], [4.773, 3.901, 10.867], [3.618, 9.197, 15.069], [5.297, 2.321, 8.892], [10.45, 8.149, 7.635], [1.056, 3.74, 8.206], [7.402, 6.4, 13.472], [9.045, 8.014, 8.464], [8.076, 9.159, 7.886], [2.101, 5.779, 24.515], [3.504, 0.368, 18.408], [9.097, 5.779, 24.511], [1.33, 3.312, 16.941], [1.546, 4.438, 15.179], [3.714, 3.735, 20.274], [10.034, 6.545, 19.366], [7.433, 10.085, 20.114], [9.09, 2.969, 24.571], [2.096, 0.528, 24.521], [0.348, 1.82, 24.149], [0.352, 0.567, 22.565], [8.781, 2.065, 17.461], [9.103, 9.658, 23.051], [9.102, 0.53, 24.523], [0.347, 3.293, 22.763], [3.849, 7.068, 24.147], [10.004, 8.373, 16.878], [6.782, 2.615, 17.954], [5.598, 8.218, 24.574], [7.41, 3.48, 19.759], [5.594, 0.528, 24.508], [3.502, 9.332, 17.044], [7.357, 0.561, 22.565], [2.1, 4.406, 23.044], [2.315, 7.643, 17.377], [1.909, 4.608, 20.732], [4.304, 6.303, 19.675], [4.787, 2.115, 17.598], [9.071, 4.143, 20.892], [9.094, 4.404, 23.045], [7.335, 5.815, 22.565], [0.086, 4.668, 19.608], [3.79, 0.46, 20.417], [4.823, 7.793, 17.309], [5.592, 4.408, 23.048], [2.101, 2.971, 24.572], [0.704, 2.799, 18.775], [2.099, 8.221, 24.573], [7.686, 1.015, 15.961], [2.174, 9.724, 20.971], [2.598, 2.052, 20.613], [7.353, 8.539, 22.762], [5.02, 2.088, 19.743], [5.594, 5.776, 24.526], [4.222, 7.207, 12.645], [3.837, 0.559, 22.56], [7.123, 8.006, 19.864], [5.6, 9.65, 23.044], [5.591, 2.969, 24.572], [7.008, 5.454, 19.09], [3.85, 8.535, 22.754], [5.562, 9.97, 20.874], [3.844, 1.819, 24.141], [3.733, 3.885, 14.956], [3.846, 3.283, 22.746], [5.675, 4.322, 20.938], [7.348, 7.068, 24.149], [0.352, 8.539, 22.752], [0.353, 5.816, 22.56], [7.341, 3.289, 22.753], [3.618, 6.179, 17.785], [0.352, 7.072, 24.143], [2.1, 9.657, 23.046], [3.853, 5.812, 22.563], [6.116, 6.416, 20.48], [1.383, 5.193, 17.752], [8.962, 3.888, 18.377], [7.344, 1.822, 24.143], [9.104, 8.219, 24.575], [3.789, 3.954, 18.272], [10.186, 2.602, 16.067], [5.342, 3.022, 15.854], [6.959, 2.496, 14.387], [0.381, 1.014, 20.203], [4.233, 1.588, 12.067], [1.479, 10.064, 16.376], [1.77, 9.787, 14.218], [5.297, 7.454, 14.699], [8.297, 1.528, 19.759], [2.962, 2.401, 16.217], [0.364, 3.154, 13.528], [9.253, 9.553, 20.884], [0.465, 8.073, 20.476], [7.921, 7.285, 17.6], [3.175, 9.544, 12.214], [0.81, 6.608, 16.006], [9.269, 6.219, 15.592], [5.308, 3.617, 13.428], [6.773, 5.936, 15.879], [6.984, 8.864, 15.76], [5.277, 0.247, 16.67]]}, "structure_after_r2SCAN": {"cell_angstrom": [10.5, 10.5, 30.0], "elements": "Si Si O O O Si O Si Si O O Si O O Si O O O O O O Si O O Si Si Si Si O O O Si O O O O Si O Si O O O O O Si O O O Si O O Si O Si O O Si O O O Si O Si O O O O O Si O Si O O O O Hf O Hf O Hf O O Hf O Hf Hf O O Hf O O O Hf O Hf O Hf O O O Hf O Hf O Hf Hf O Hf O O O O O O O O O O O O Hf O O O O Hf Hf O O Hf O O O Hf Hf Hf O Hf O O Hf O O O O Eu La O O Eu La O O La O Eu La O Eu O O O O O", "tags": "01101100010001111011011010111101100111011111110010010011101000001100010021211111222212222112121221111122111221211121212122121212122221222111221111111111111111111111", "positions_angstrom": [[5.265, 9.789, 6.481], [7.66, 5.686, 9.568], [0.9, 9.286, 18.966], [4.364, 3.748, 6.886], [8.615, 4.91, 10.622], [6.851, 10.174, 16.594], [2.082, 4.79, 7.536], [4.171, 7.804, 8.494], [0.012, 1.104, 7.208], [1.04, 7.686, 13.927], [4.382, 6.175, 8.214], [0.307, 8.926, 6.216], [2.952, 1.602, 7.691], [8.512, 1.708, 12.937], [9.111, 9.382, 11.24], [3.836, 5.613, 15.783], [8.431, 4.144, 14.207], [5.263, 8.869, 7.858], [9.741, 2.591, 10.831], [10.498, 9.254, 12.137], [6.665, 4.502, 9.007], [3.37, 7.95, 11.579], [1.808, 2.935, 9.424], [0.81, 10.486, 6.32], [0.336, 9.554, 17.485], [8.231, 9.89, 6.453], [0.506, 7.661, 12.388], [8.02, 7.087, 12.062], [2.928, 3.611, 13.034], [9.944, 0.36, 17.797], [0.596, 0.721, 8.706], [8.063, 5.609, 14.757], [7.364, 9.92, 18.134], [3.448, 6.298, 5.845], [4.139, 8.991, 5.555], [7.919, 8.719, 12.141], [2.968, 0.597, 11.813], [7.07, 2.466, 10.791], [2.056, 1.378, 9.024], [1.804, 7.429, 11.442], [9.379, 8.378, 9.992], [8.638, 0.301, 10.707], [7.123, 6.74, 10.719], [9.647, 6.804, 12.169], [10.048, 4.182, 10.577], [1.783, 1.045, 12.836], [1.498, 8.148, 5.425], [10.365, 4.466, 9.013], [8.434, 1.775, 11.341], [6.758, 9.815, 5.795], [2.825, 8.132, 7.636], [6.001, 3.317, 9.919], [8.307, 6.558, 8.306], [2.994, 7.885, 6.028], [3.985, 8.058, 10.07], [2.702, 0.562, 10.224], [4.297, 3.188, 12.276], [8.932, 0.849, 6.845], [0.527, 4.569, 11.757], [9.318, 9.075, 5.527], [3.603, 5.219, 7.106], [0.397, 2.699, 7.098], [4.455, 2.186, 7.493], [5.073, 0.924, 6.656], [4.83, 3.876, 10.907], [3.667, 9.102, 15.127], [5.297, 2.321, 8.892], [10.45, 8.149, 7.635], [1.056, 3.74, 8.206], [7.427, 6.458, 13.433], [9.045, 8.014, 8.464], [8.076, 9.159, 7.886], [2.096, 5.856, 24.529], [3.581, 0.28, 18.466], [9.092, 5.855, 24.525], [1.263, 3.201, 16.925], [1.549, 4.291, 15.172], [3.707, 3.762, 20.289], [9.968, 6.47, 19.319], [7.444, 10.035, 20.132], [9.085, 3.046, 24.585], [2.09, 0.605, 24.535], [0.343, 1.897, 24.163], [0.347, 0.643, 22.579], [8.79, 1.953, 17.572], [9.098, 9.734, 23.065], [9.096, 0.606, 24.536], [0.342, 3.37, 22.776], [3.844, 7.145, 24.161], [10.067, 8.293, 16.866], [6.788, 2.545, 17.974], [5.593, 8.295, 24.588], [7.395, 3.466, 19.772], [5.589, 0.605, 24.521], [3.58, 9.254, 17.096], [7.351, 0.638, 22.579], [2.094, 4.483, 23.058], [2.406, 7.556, 17.481], [1.88, 4.636, 20.704], [4.306, 6.271, 19.714], [4.8, 2.08, 17.635], [9.039, 4.165, 20.902], [9.089, 4.48, 23.059], [7.33, 5.892, 22.579], [0.042, 4.598, 19.557], [3.819, 0.499, 20.453], [4.917, 7.693, 17.318], [5.587, 4.485, 23.062], [2.096, 3.047, 24.586], [0.58, 2.697, 18.743], [2.094, 8.297, 24.587], [7.735, 0.944, 16.021], [2.199, 9.794, 21.006], [2.6, 2.082, 20.566], [7.348, 8.616, 22.776], [5.03, 2.122, 19.778], [5.589, 5.853, 24.54], [4.262, 7.183, 12.632], [3.832, 0.636, 22.574], [7.13, 7.984, 19.872], [5.594, 9.727, 23.058], [5.586, 3.045, 24.586], [6.977, 5.426, 19.075], [3.845, 8.612, 22.768], [5.581, 10.0, 20.905], [3.839, 1.896, 24.155], [3.707, 3.798, 14.991], [3.841, 3.36, 22.76], [5.681, 4.347, 20.969], [7.343, 7.145, 24.163], [0.347, 8.616, 22.766], [0.348, 5.893, 22.574], [7.336, 3.365, 22.766], [3.733, 6.129, 17.802], [0.346, 7.149, 24.157], [2.095, 9.733, 23.06], [3.848, 5.889, 22.577], [6.13, 6.402, 20.481], [1.295, 5.05, 17.747], [8.907, 3.851, 18.395], [7.339, 1.899, 24.157], [9.099, 8.295, 24.588], [3.832, 3.952, 18.295], [10.096, 2.543, 16.079], [5.312, 2.994, 15.91], [7.049, 2.501, 14.473], [0.416, 0.907, 20.197], [4.266, 1.551, 12.047], [1.583, 9.962, 16.484], [1.786, 9.777, 14.268], [5.311, 7.373, 14.71], [8.325, 1.497, 19.758], [2.954, 2.325, 16.291], [0.35, 3.144, 13.457], [9.251, 9.532, 20.914], [0.505, 7.9, 20.555], [7.972, 7.186, 17.581], [3.218, 9.523, 12.206], [0.921, 6.532, 15.987], [9.335, 6.206, 15.514], [5.314, 3.554, 13.484], [6.842, 5.805, 15.801], [6.994, 8.802, 15.78], [5.301, 0.205, 16.688]]}, "run_times": ["melt and quench of 2 cells with the learned potential PET-MAD, 64 runs (164 atoms): 2,066 to 4,894 s each on 4 vCPUs (AMD EPYC, Intel Xeon).", "r²SCAN relaxation in VASP, 127 runs (164 atoms): 2,316 to 6,812 s each on 16 vCPUs (AMD EPYC, Intel Xeon).", "HSE06 single point in VASP, 4 runs (164 atoms): 1,960 to 2,099 s each on 16 vCPUs (AMD EPYC)."]}